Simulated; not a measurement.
{"formula": "La6ZnBi2", "space_group": "P-62m", "property": "orbital make-up of the electronic states", "method": {"name": "r²SCAN+rVV10, with Löwdin's projections of the states", "program": "our DFT code", "known_error": "In our tests on 61 crystals, our DFT code and VASP agreed within 0.05 eV on a centre and 1 point on a share nine times in ten, but another choice of orbitals often changes a share by 10 to 60% of itself, and typically moves a centre by 0.1 eV, or by 0.3 for an early metal's d and 0.7 for a metal's p."}, "notes": ["Our DFT code projects the states on free atoms' orbitals, made orthogonal by Löwdin's method, and our own script averages over energy, so counts and shares are approximate.", "A shell's centre is the mean energy of the middle 80% of its filled states, over all its element's atoms, and its marks are the means around their 10% and 90% points. Its count includes its share of the bonds, so a formally empty shell has one too.", "In our tests against measurement (in arXiv:1505.05245 and arXiv:2007.11150), r²SCAN put the d states of Zn and Cd 1.6 to 3.2 eV too high.", "Energies are from the Fermi level, and states are counted down to −12 eV, or −17 for La 5d, Zn 3d, Bi 6s and Bi 6p. A shell may have gaps between its marks, so its centre is a mean and needn't be a level. Weight in a distant band can pull a mark far out, and the centre too.", "Densities of states are of both spins, and are converged to about 5%, except beside narrow peaks and in dips. Those at the Fermi level are averaged over about 0.1 eV, so beside a steep edge they take in its tail.", "The rest of the states lies in shells that aren't named, such as most elements' outer s, or in no orbital, as between the atoms. Most metals' empty p shells aren't projected on, so their neighbours' counts and shares take in part of that weight.", "The d shell of La is wide enough to take in part of the neighbours' states, so its weight in the filled states and at the Fermi level can be too high.", "The f shell of La is empty in the free atom, so its count is mixed in from other states, and its weight in the filled states and at the Fermi level depends much on the projection.", "These states are calculated without spin–orbit coupling, which would split Bi 6p.", "The remaining notes are on the crystal's structure and ground state.", "r²SCAN+rVV10 can give a metal moments that are too large, or that the real one lacks, and can choose the wrong order."], "structure": {"cell": {"a": 8.767, "c": 4.536}, "sites": [["La", "3f", 0.4152, 0, 0], ["La", "3g", 0.7603, 0, 0.5], ["Zn", "1a", 0, 0, 0], ["Bi", "2d", "1/3", "2/3", 0.5]], "relaxed_in": "r²SCAN+rVV10", "starting_structure": "a calculated one from the Alexandria database"}, "values": {"filled_shells": {"La 5d": {"electrons_per_atom": 2.3, "centre_eV": -1.4, "lower_mark_eV": -4.2, "upper_mark_eV": -0.3}, "La 4f": {"electrons_per_atom": 0.1, "centre_eV": -1.11, "lower_mark_eV": -3.2, "upper_mark_eV": -0.2}, "Zn 3d": {"electrons_per_atom": 9.9, "centre_eV": -6.89, "lower_mark_eV": -6.9, "upper_mark_eV": -6.8}, "Bi 6s": {"electrons_per_atom": 1.6, "centre_eV": -10.92, "lower_mark_eV": -11.1, "upper_mark_eV": -10.7}, "Bi 6p": {"electrons_per_atom": 3.6, "centre_eV": -2.57, "lower_mark_eV": -3.3, "upper_mark_eV": -1.4}}, "states_at_the_fermi_level_per_eV_per_atom": 0.57, "mean_states_per_eV_per_atom_in_ranges_from_the_fermi_level": {"−1.5 to 0 eV": 0.86, "−0.3 to 0 eV": 0.58, "0 to 0.3 eV": 0.81, "0 to 1.5 eV": 1.28}, "shares_at_the_fermi_level_percent": {"La 5d": 71, "La 4f": 8, "Bi 6p": 6, "the rest": 14}, "states_at_the_fermi_level_per_eV_per_atom_of_its_element": {"La 5d": 0.61, "La 4f": 0.067, "Zn 3d": 0.012, "Bi 6s": 0.006, "Bi 6p": 0.16}}, "ground_state": {"method": "r²SCAN+rVV10", "program": "our DFT code", "energy_above_hull_meV_per_atom": 18, "magnetic_order": "ferromagnetic"}, "notes_on_the_results": {"notes": ["Within 1.5 eV of the Fermi level the density of states, per eV and atom and averaged over about 0.1 eV, is highest (3.05) at the upper end of that range. Within 1.5 eV of the Fermi level it is lowest (0.44) at the lower end of that range."]}, "run_times": {"this_property": ["Our DFT code, r²SCAN+rVV10 single point with density of states, 2 runs (9 atoms, 200 k-points, 1,215-point k-mesh for the density of states, spin-polarised): 90 s to 2.4 min each on 16 vCPUs (AMD EPYC)."]}}